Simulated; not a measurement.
{"formula": "GaAl7N8", "space_group": "Cm", "property": "a calculation that gave no result", "of": {"calculation": "a search for hops corrected by DFT", "settings": {"ion": "Al", "by": "interstitial", "directions": 1}}, "method": {"name": "a search for hops corrected by DFT, for the crystal as relaxed in r²SCAN", "program": "UPET 0.3.1, and the DFT code"}, "notes": ["The remaining notes are on the crystal's structure and ground state.", "The gap in r²SCAN is typically 20 to 30% too narrow, by our tests."], "structure": {"cell": {"a": 10.018, "b": 6.231, "c": 7.364, "beta": 132.88}, "sites": [["Ga", "2a", 0, 0, 0], ["Al", "2a", 0.0854, 0, 0.6667], ["Al", "2a", 0.5012, 0, 0.0005], ["Al", "2a", 0.5827, 0, 0.666], ["Al", "4b", 0.2511, 0.2502, 0.5007], ["Al", "4b", 0.3348, 0.2494, 0.1681], ["N", "2a", 0.3109, 0, 0.0007], ["N", "2a", 0.3929, 0, 0.6667], ["N", "2a", 0.8053, 0, 1], ["N", "2a", 0.8928, 0, 0.6602], ["N", "4b", 0.0613, 0.2506, 0.5007], ["N", "4b", 0.1471, 0.2547, 0.1709]], "relaxed_in": "r²SCAN", "starting_structure": "an ordered model of a disordered alloy, made by putting other elements into a structure from the Materials Project or the Crystallography Open Database and relaxing it with the learned potential PET-OMat"}, "ground_state": {"method": "r²SCAN", "program": "dft", "energy_above_hull_meV_per_atom": 3, "magnetic_order": "none"}, "notes_on_the_results": {"notes": ["No barrier is given for interstitial Al, since one candidate hop's saddle wasn't reached or wasn't sought, and the learned potential's rough energy halfway along it leaves open that this hop gives a lower path. The search ran in the learned potential PET-MAD, in a supercell of 64 atoms that repeats every 9.6 Å, with the crystal's lattice held. The interstitial is made by adding Al³⁺, against a uniform background charge. A real interstitial may take a lower charge than that. As the potential relaxes it, without DFT, the interstitial can rest in several forms. Form A is at (0.07, 0.50, 0.33), with 6 N at 1.92 to 2.24 Å and 6 Al at 2.32 to 2.56 Å. Form B, which is 0.01 eV higher, is at (0.32, 0.50, 0.33), with 4 N at 1.90 to 2.19 Å, 2 more N at 2.26 Å and 6 Al at 2.31 to 2.55 Å. Form C, which is 0.05 eV higher, is at (0.57, 0.25, 0.84), with 3 N at 1.92 Å, 3 more N at 2.27 Å and 1 Ga at 2.53 Å. Form D, which is 0.04 eV higher, is a pair of Al atoms 2.45 Å apart that share one Al2 site. Form E, which is 0.07 eV higher, is a pair of Al atoms 2.44 Å apart that share one Al1 site. Form G, which is 0.16 eV higher, is at (0.32, 0.25, 0.84), with 3 N at 1.92 Å, 1 more N at 2.27 Å and 1 Ga at 2.32 Å. Form H, which is 0.21 eV higher, is at (0.32, 0.00, 0.33), with 3 N at 1.91 Å, 3 more N at 2.25 to 2.33 Å and 1 Ga at 2.53 Å. Form F is 0.16 eV higher. Energies are counted from the interstitial's lowest form, and the potential's values, with the same correction for the cell's size, are in brackets. Those, and the lengths of the hops, come from structures that the potential relaxed and DFT didn't. The interstitial's hops calculated in r²SCAN are one from form C to form H, of 3.07 Å along ⟨112⟩, with its saddle at 1.59 eV (1.58); one from form B to form C, in which 2 atoms move together, by 2.03 and 2.02 Å, at 1.62 eV (1.51); one from form B to form C, in which 2 atoms move together, by 2.04 and 2.03 Å, at 1.65 eV (1.54); one from form C to form E, in which 3 atoms move together, by 2.17, 2.06 and 0.86 Å, at 1.70 eV (1.63). For the lowest interstitial, DFT's energy is that of a structure which the potential relaxed and DFT didn't. The potential's own energies, on structures that it relaxed and DFT didn't, give 1.54 eV. Taken as they stand, DFT's give a path along b at 1.62 eV, which includes +0.06 eV for the cell's size, from structures that the potential relaxed and DFT didn't. That figure fails a check, so it may be far off, and doesn't count as a value. In the supercell the potential has 1.47 eV for the saddle that limits its own easiest path, and on the same structures, with no atom moved, a second potential, PET-OMat, has 1.16 eV."]}, "run_times": {"this_calculation": ["The learned potential PET-MAD, relaxations and nudged elastic bands for an interstitial's hops (65 atoms, at least 64 paths, minima and saddles relaxed again with 321 atoms): 88 min on 16 vCPUs (Intel Xeon).", "The learned potential PET-MAD, finite-difference Hessian to precondition DFT's steps, 5 runs (65 atoms): 38 to 50 s each on 4 vCPUs (Intel Xeon), summing to 3.5 min.", "r²SCAN single point, 10 runs (65 atoms, 1 k-point, charged cell): 8 to 18 s each on 4 vCPUs, summing to 2.1 min.", "Together these used 24 vCPU-hours."]}}